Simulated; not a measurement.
{"formula": "Cu2SnSe2S", "space_group": "Cmc2_1", "property": "Bader charges", "method": {"name": "r²SCAN, with Bader's analysis of the density", "program": "our DFT code", "known_error": "In our tests on over 100 crystals, our DFT code's and VASP's mean charges of an element differed by 0.01 e in the median, and by about 0.3 e at most, in perchlorates, where our DFT code's match a calculation with all the electrons."}, "notes": ["A Bader charge is not an oxidation state: in a salt it's usually smaller, and in an alloy it also counts how the atoms share the space.", "Our own script averages the atoms' charges, and gives any maximum of the density on a bond between two like atoms of a non-metal or metalloid to those atoms.", "Electrons between the atoms, as in an electride, count as an atom's unless the density has a maximum there.", "The values leave out spin–orbit coupling.", "The remaining notes are on the crystal's structure and ground state.", "r²SCAN puts Cu's and Ag's filled d levels too high, so such a compound's gap is typically 0.6 to 1.1 eV too narrow, and can close."], "structure": {"cell": {"a": 11.882, "b": 6.837, "c": 6.547}, "sites": [["Cu", "8b", 0.159, 0.1734, 0], ["Sn", "4a", 0, 0.3231, 0.5046], ["Se", "8b", 0.1769, 0.1563, 0.6335], ["S", "4a", 0, 0.3218, 0.115]], "relaxed_in": "r²SCAN", "starting_structure": "a calculated one from the Alexandria database"}, "values": {"mean_charges_e": {"Cu": 0.46, "Sn": 1.3, "Se": -0.67, "S": -0.87}, "mean_basin_volumes_Å3": {"Cu": 14.9, "Sn": 20.9, "Se": 28.4, "S": 25.3}}, "ground_state": {"method": "r²SCAN", "program": "our DFT code", "energy_above_hull_meV_per_atom": 40, "magnetic_order": "none"}, "run_times": {"this_property": ["Our DFT code, r²SCAN single point with Bader charges (12 atoms, 360 k-points): 15 s on 16 vCPUs (AMD EPYC)."]}}